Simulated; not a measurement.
{"material": "ZrSSe (Se–Zr–S from the bottom) on SnS₂, antiparallel", "series": ["One layer on SnS₂, antiparallel, on a common lattice: the upper layer changes", "ZrSSe (Se–Zr–S from the bottom) on one layer, antiparallel, on a common lattice: the lower layer changes"], "method": "Plane-wave PAW DFT in VASP, with static nuclei and a dipole correction, for a free-standing stack. It's relaxed in r²SCAN+rVV10 at 380 eV and 12×12 k-points, and again in each of rev-vdW-DF2, optB86b-vdW and LDA, on that method's own lattice. The layers are strained to one lattice, at which their tensions cancel, so there is no moiré. HSE06-D3(BJ) gives single points on the r²SCAN+rVV10 structures, at 350 eV and 9×9 k-points. Levels are generalised Kohn–Sham ones, on the mesh and the lines of symmetry, or for HSE06 on its mesh and at the main method's edges and valleys. Spin–orbit coupling is left out unless it's named, and starts with spin were tried in r²SCAN+rVV10. Each layer's type of structure is assumed, and it may never have been made in that form. The whole upper layer is shifted along the cell's long diagonal, and at each shift only its mean place in the plane is held. Each stacking keeps its symmetry, which in the hollows is threefold. Barriers and stresses are read from a Fourier series through those energies and slopes. Real bilayers switch by moving their walls, so the barrier gives no coercive field. The FFT grids are set by hand, so that compared runs share them, and VASP warns wherever one is under its accurate size.", "definitions": "In the eclipsed stacking the facing anions lie over each other, and the hollow ones are a third and two thirds of the cell's long diagonal from it. A stacking's letters are its planes' sites from the bottom, with capitals for the anions and a space between layers. Two layers are parallel if the sites run the same way from the first plane of each to its second. The binding energy is against the layers alone on the same lattice, per area of one interface, and a spacing is between the facing planes of atoms. The potential's step is the electrostatic potential in the vacuum above less that below, and so is positive where the dipole points up. An electron's vacuum level is that much higher below than above. The polarisation is the dipole per area, which is ε₀ times the step. The moved electrons are those that cross the middle of a gap as the layers are put together.", "known_errors": ["Against measurements, r²SCAN+rVV10's mean absolute error, as a share of their mean, is 16% for the steps of BN's and four dichalcogenides' parallel stacks of 2 to 6 layers (chiefly Wang et al., arXiv:2108.07659, and Cao et al., arXiv:2407.20303; 14 values, mostly too low; 18% in changes between like cases, with 13 of 16 the right way; mark met); 2.8% for a BN bilayer's steps up to 1.7 GPa (arXiv:2609.30491; 5 values, mostly too high; 13% in changes between like cases, with 10 of 10 the right way; mark met); 6% for the splittings at K between the layers of WSe₂ (2 values; 36% in changes between like cases, with 1 of 1 the right way; mark met); 7% for bilayers' shear modes (10 values, mostly too low; 29% in changes between like cases, with 4 of 4 the right way; mark met); 6% for their breathing modes (7 values, mostly too low; 48% in changes between like cases, with 5 of 5 the right way; mark met); 51% for a shear wall's width in WS₂ (Weston et al., arXiv:1911.12664, who don't define it; 1 value, too high; mark missed); 0.3% for hexagonal layers' lattice constants, against their bulk crystals' (11 values, mostly too high; 2.2% in changes between like cases, with 53 of 53 the right way; mark met); 1.6% for the distances between layers' middles, against their bulk crystals' (13 values, mostly too high; 3.4% in changes between like cases, with 67 of 67 the right way; mark met). The marks are our own, and were set beforehand.", "Barriers and binding energies weren't checked against measurements. In an early sample of these bilayers, the bridge's energy differs from the RPA's by 6% (40 cases, and 30% at worst) in r²SCAN+rVV10, and by 77% (40 cases, mostly above, and 124% at worst) in HSE06-D3(BJ). Neither the RPA nor HSE06-D3(BJ) has its own spacings, on which that energy depends steeply.", "The LDA has no long-range dispersion. Its binding energies in an early sample of bilayers differ from r²SCAN+rVV10's by 34% (144 cases, mostly below, and 50% at worst).", "In an early sample, Quantum ESPRESSO differs from VASP by 7% (47 cases, mostly below, and at worst −9.9 against +1.9 mV) in the step, and 11% (56 cases, mostly below, and 18% at worst) in the bridge's energy. Each such percentage is the sum of the differences' sizes over the sum of the values'. A later case can differ by more than the sample's worst.", "A Janus layer's own step differs between the codes through Quantum ESPRESSO's potentials, which were made for PBE. In one MoSSe layer its step is 11% under VASP's with PseudoDojo's and 5% over with SG15's, while harder potentials move VASP's by under 2%.", "Band edges and gaps weren't checked against measurements. These methods' gaps, HSE06's included, are usually under a free layer's quasiparticle gap."], "layers_from_the_bottom": [{"layer": "SnS₂", "structure": "octahedral (T)", "r²SCAN+rVV10": {"own_lattice_constant_A": 3.655, "strain_percent": 1.02, "size_of_its_own_step_V": 0.0}}, {"layer": "ZrSSe (Se–Zr–S from the bottom)", "structure": "octahedral (T)", "r²SCAN+rVV10": {"own_lattice_constant_A": 3.733, "strain_percent": -1.09, "size_of_its_own_step_V": 0.051}}], "symmetry": "The two hollow stackings aren't related by symmetry, so they can differ in energy, and their dipoles needn't be opposite.", "lattice_constant_A": {"r²SCAN+rVV10": 3.692, "rev-vdW-DF2": 3.694, "optB86b-vdW": 3.688, "LDA": 3.638}, "binding_energy_in_the_lower_hollow_meV_per_A2": {"r²SCAN+rVV10": 16.49, "LDA": 12.59}, "stackings": {"first hollow": {"sites": "AbC AcB", "spacing_A": {"r²SCAN+rVV10": 3.143, "rev-vdW-DF2": 3.037, "optB86b-vdW": 3.045, "LDA": 2.902}, "potential's_step_mV": {"r²SCAN+rVV10": 110.6, "rev-vdW-DF2": 141.7, "optB86b-vdW": 126.3, "LDA": 178.3, "HSE06-D3(BJ)": 96.0}, "upward_force_left_on_the_upper_layer_eV_per_A_per_cell": {"HSE06-D3(BJ)": -0.101}, "electrons_moved_up_1e12_per_cm2": {"r²SCAN+rVV10": [-2.25]}, "shear_mode_of_rigid_layers_per_cm": {"r²SCAN+rVV10": 15.1, "rev-vdW-DF2": 15.6, "optB86b-vdW": 15.6, "LDA": 15.7}, "breathing_mode_of_rigid_layers_per_cm": {"r²SCAN+rVV10": 32.7, "rev-vdW-DF2": 33.8, "optB86b-vdW": 33.6, "LDA": 35.6}, "gap_eV": {"r²SCAN+rVV10": 0.848, "rev-vdW-DF2": 0.487, "optB86b-vdW": 0.484, "LDA": 0.335, "HSE06": 1.247}, "valence_and_conduction_edges_against_the_vacuum_above_eV": {"r²SCAN+rVV10": [-6.116, -5.268], "rev-vdW-DF2": [-5.943, -5.455], "optB86b-vdW": [-5.901, -5.417], "LDA": [-5.835, -5.499], "HSE06": [-6.338, -5.091]}, "their_places": {"r²SCAN+rVV10": ["Γ, with 0% and 100% on the layers from the bottom", "M, with 30% and 70% on the layers from the bottom"], "rev-vdW-DF2 with spin–orbit coupling": ["Γ, with 0% and 100% on the layers from the bottom", "M, with 38% and 62% on the layers from the bottom"], "HSE06": ["Γ, with 0% and 100% on the layers from the bottom", "M, with 26% and 74% on the layers from the bottom"]}}, "second hollow": {"sites": "AbC BaC", "energy_over_the_first_hollow_meV_per_cell": {"r²SCAN+rVV10": -9.55, "optB86b-vdW": -10.19, "LDA": -17.91, "HSE06-D3(BJ)": -14.48}, "spacing_A": {"r²SCAN+rVV10": 3.077, "rev-vdW-DF2": 2.966, "optB86b-vdW": 2.978, "LDA": 2.8}, "potential's_step_mV": {"r²SCAN+rVV10": -3.0, "rev-vdW-DF2": -16.7, "optB86b-vdW": -28.6, "LDA": -33.1, "HSE06-D3(BJ)": 2.7}, "upward_force_left_on_the_upper_layer_eV_per_A_per_cell": {"HSE06-D3(BJ)": -0.105}, "electrons_moved_up_1e12_per_cm2": {"r²SCAN+rVV10": [0.39]}, "shear_mode_of_rigid_layers_per_cm": {"r²SCAN+rVV10": 18.2, "rev-vdW-DF2": 19.0, "optB86b-vdW": 18.9, "LDA": 21.4}, "breathing_mode_of_rigid_layers_per_cm": {"r²SCAN+rVV10": 33.5, "rev-vdW-DF2": 34.8, "optB86b-vdW": 34.4, "LDA": 38.4}, "gap_eV": {"r²SCAN+rVV10": 0.897, "rev-vdW-DF2": 0.463, "optB86b-vdW": 0.474, "LDA": 0.407, "HSE06": 1.328}, "valence_and_conduction_edges_against_the_vacuum_above_eV": {"r²SCAN+rVV10": [-6.143, -5.246], "rev-vdW-DF2": [-5.979, -5.516], "optB86b-vdW": [-5.937, -5.464], "LDA": [-5.892, -5.485], "HSE06": [-6.363, -5.035]}, "their_places": {"r²SCAN+rVV10": ["Γ, with 0% and 100% on the layers from the bottom", "M, with 94% and 6% on the layers from the bottom"], "rev-vdW-DF2 with spin–orbit coupling": ["Γ, with 0% and 100% on the layers from the bottom", "M, with 98% and 2% on the layers from the bottom"], "HSE06": ["Γ, with 0% and 100% on the layers from the bottom", "M, with 15% and 85% on the layers from the bottom"]}}, "bridge": {"sites": "midway between the hollows", "energy_over_the_first_hollow_meV_per_cell": {"r²SCAN+rVV10": 9.75, "LDA": 7.91, "HSE06-D3(BJ)": 15.75}, "spacing_A": {"r²SCAN+rVV10": 3.217, "LDA": 2.963}, "potential's_step_mV": {"r²SCAN+rVV10": 31.8, "LDA": 45.0, "HSE06-D3(BJ)": 28.6}, "upward_force_left_on_the_upper_layer_eV_per_A_per_cell": {"HSE06-D3(BJ)": -0.099}}, "eclipsed": {"sites": "AbC CbA", "energy_over_the_first_hollow_meV_per_cell": {"r²SCAN+rVV10": 66.55, "optB86b-vdW": 70.19, "LDA": 62.86, "HSE06-D3(BJ)": 106.42}, "spacing_A": {"r²SCAN+rVV10": 3.729, "rev-vdW-DF2": 3.617, "optB86b-vdW": 3.618, "LDA": 3.525}, "potential's_step_mV": {"r²SCAN+rVV10": -37.0, "rev-vdW-DF2": -51.8, "optB86b-vdW": -61.9, "LDA": -62.8, "HSE06-D3(BJ)": -34.3}, "upward_force_left_on_the_upper_layer_eV_per_A_per_cell": {"HSE06-D3(BJ)": -0.084}}}, "sliding_between_the_hollows": {"change_in_the_step_from_the_first_to_the_second_mV": {"r²SCAN+rVV10": -113.6, "rev-vdW-DF2": -158.4, "optB86b-vdW": -154.9, "LDA": -211.3, "HSE06-D3(BJ)": -93.3}, "half_the_change_in_polarisation_pC_per_m": {"r²SCAN+rVV10": 0.503, "rev-vdW-DF2": 0.701, "optB86b-vdW": 0.686, "LDA": 0.936, "HSE06-D3(BJ)": 0.413}, "methods_agree_on_that_change's_sign": "yes", "methods_agree_on_the_lower_hollow": "yes", "barrier_from_the_lower_hollow_meV_per_cell": {"r²SCAN+rVV10": 19.56, "LDA": 26.54}, "barrier_from_the_lower_hollow_meV_per_A2": {"r²SCAN+rVV10": 1.657, "LDA": 2.316}, "barrier_from_the_higher_hollow_meV_per_cell": {"r²SCAN+rVV10": 10.01, "LDA": 8.64}, "largest_shear_stress_out_of_the_lower_hollow_MPa": {"r²SCAN+rVV10": 366.0, "optB86b-vdW": 391.0, "LDA": 508.0}}, "r²SCAN+rVV10_along_the_long_diagonal": {"shift_from_the_eclipsed_stacking_A": [0.0, 1.066, 2.132, 2.665, 3.198, 3.731, 4.264, 5.33], "energy_meV_per_cell": [66.55, 40.26, 0.0, 6.37, 9.75, 0.6, -9.55, 39.25], "spacing_A": [3.729, 3.464, 3.143, 3.192, 3.217, 3.148, 3.077, 3.457], "potential's_step_mV": [-37.0, 1.3, 110.6, 79.7, 31.8, 3.0, -3.0, -24.0]}, "r²SCAN+rVV10_structure_in_the_second_hollow": {"cell_A": [[3.1978, -1.8462, 0.0], [3.1978, 1.8462, 0.0], [0.0, 0.0, 24.0]], "fractional_positions": {"S": "0.0000 0.0000 0.3119; 0.6667 0.6667 0.4331; 0.6667 0.6667 0.6882", "Sn": "0.3333 0.3333 0.3724", "Se": "0.3333 0.3333 0.5613", "Zr": "0.0000 0.0000 0.6295"}}, "run_times": ["r²SCAN+rVV10 relaxation in VASP, 15 runs (3 to 6 atoms): 44 to 605 s each on 8 vCPUs (AMD EPYC, Intel Xeon).", "r²SCAN+rVV10 relaxation in VASP, 6 runs (6 atoms): 362 to 584 s each on 16 vCPUs (AMD EPYC, Intel Xeon).", "r²SCAN+rVV10 single point and bands in VASP, 2 runs (6 atoms): 236 to 243 s each on 16 vCPUs (AMD EPYC).", "r²SCAN+rVV10 single points in VASP, 2 runs (6 atoms): 403 to 572 s each on 8 vCPUs (AMD EPYC).", "rev-vdW-DF2 relaxation in VASP, 18 runs (3 to 6 atoms): 21 to 563 s each on 8 vCPUs (AMD EPYC, Intel Xeon).", "rev-vdW-DF2 single point and bands in VASP, 2 runs (6 atoms): 183 to 184 s each on 8 vCPUs (AMD EPYC, Intel Xeon).", "rev-vdW-DF2 single point and bands with spin–orbit coupling in VASP, 2 runs (6 atoms): 435 to 511 s each on 16 vCPUs (AMD EPYC, Intel Xeon).", "rev-vdW-DF2 single points in VASP, 2 runs (6 atoms): 240 to 247 s each on 8 vCPUs (AMD EPYC).", "optB86b-vdW relaxation in VASP, 18 runs (3 to 6 atoms): 22 to 686 s each on 8 vCPUs (AMD EPYC, Intel Xeon).", "optB86b-vdW single point and bands in VASP, 2 runs (6 atoms): 197 to 228 s each on 8 vCPUs (AMD EPYC).", "optB86b-vdW single points in VASP, 2 runs (6 atoms): 211 to 220 s each on 8 vCPUs (AMD EPYC).", "LDA relaxation in VASP, 18 runs (3 to 6 atoms): 16 to 706 s each on 8 vCPUs (AMD EPYC, Intel Xeon).", "LDA single point and bands in VASP, 2 runs (6 atoms): 84 to 102 s each on 8 vCPUs (AMD EPYC).", "LDA single points in VASP, 2 runs (6 atoms): 154 to 224 s each on 8 vCPUs (AMD EPYC, Intel Xeon).", "HSE06-D3(BJ) single point in VASP, 4 runs (6 atoms): 931 to 2,011 s each on 32 vCPUs (AMD EPYC).", "r²SCAN+rVV10 single points with spin in VASP, 2 runs (6 atoms): 267 to 284 s each on 8 vCPUs (AMD EPYC).", "r²SCAN+rVV10 single points of the layers, together and alone, in VASP, 2 runs (6 atoms): 271 to 342 s each on 8 vCPUs (AMD EPYC)."]}